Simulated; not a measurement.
{"step": "SiHF3* → SiF3* + H*", "face": "CsCl-type RuSi(110)", "about": "Part of a network of reactions for the thermal atomic layer deposition of RuSi on itself. The slab was cut from the crystal at rev-vdW-DF2's lattice (a = 2.931 Å), and is 6.3 Å thick, with its lowest 50% of atoms held and Ru and Si outermost. In rev-vdW-DF2 it had the lowest surface energy of 8 endings of 5 low-index faces that aren't polar, each in its smallest cell, at chemical potentials midway between those of the film's equilibria with its two neighbouring solids. In rev-vdW-DF2's tests of this slab with Cl, CO and an adatom, a finer k-mesh than the energies' moved an energy of adsorption by up to 0.03 eV (1.5%), a wider cell (where the site was the same) by 0.02 eV (1.1%), and more held layers by 0.04 eV (2.2%), where the percentages are of those energies' mean size. The film is taken to be this form of the crystal, though it may grow in another, or be amorphous.", "method": "Plane-wave PAW DFT in our DFT code. rev-vdW-DF2 made the structures and vibrations, from starts that learned potentials proposed, and r²SCAN+rVV10, optB88-vdW and RPBE are single points on those structures. optB88-vdW is close kin to rev-vdW-DF2, so their agreement shows little, and RPBE has no dispersion, so it binds large fragments too weakly. A star marks what is adsorbed. Each fragment is alone in its cell on a clean face, where a film that grows is crowded and rough. Energies are electronic, with no zero-point energy unless they say so. The slab is Ru32Si32, with its lowest 32 atoms held, in a cell of 0.97 nm² by 25 Å, with a dipole correction. Its k-mesh is 2×2 shifted for structures and 3×3 for energies, which are extrapolated from a Gaussian smearing of 0.2 eV. Each energy had a search for lower electronic states. rev-vdW-DF2's also tested for a magnet, and the other methods have spin only where it found one. Wavenumbers are with the slab held still, so by the reduced mass the stretch of a bond to one of its atoms is too low, by up to about half where that atom is much the lighter. Reactants and products are each at their lowest found, and apart, from runs that aren't among those timed here. For a metal complex that any cycle doses, a whole silane, H2, O2, O3 and N2O, that is only among the forms in which it lands from the gas. Free molecules and solids were relaxed in rev-vdW-DF2 too, in cells and meshes of their own, and each method has one cutoff for them and the slab. Atoms count as bonded within 1.22 times the sum of their covalent radii plus 0.1 Å, and hollows of different stacking aren't told apart.", "search": "The learned potential PET-MAD began 18 scans and 40 guesses with the bonds half made, and refined the lowest, which it also tried at 24 other places. Another learned potential climbed from 32 copies of the lowest tops. DFT tried 3 of the lowest paths, and a lower one may exist. Moves between sites and conformers are taken to be faster than the step. One calculator jumped between all these structures, which is the likely cause of any warning on its trajectory's energy.", "known_errors": ["Against 15 barriers of small molecules on Ru, Rh, Ir and NiAl, derived from measurements (three are those of functionals that match molecular beams, one of them RPBE), the mean absolute error was 0.41 eV (46% of the mean size) in rev-vdW-DF2, 0.50 (55%) in r²SCAN+rVV10, 0.35 (39%) in optB88-vdW and 0.16 (18%) in RPBE. On average rev-vdW-DF2 put the 7 from the gas 0.56 eV (77%) too low, the 5 splittings on the surface 0.29 eV (31%) too low and the 3 recombinations 0.28 eV (22%) too high. In rev-vdW-DF2, 29 differences between them of over 0.2 eV (0.87 on average) were 58% off, and 86% had the right sign. So rev-vdW-DF2 missed our pass mark (0.2 eV and 25%, with differences under 50% off and 85% right in sign). RPBE met it. Trends between faces are barely tested. No measured case had a halogen, a precursor or a large ligand, or was on Mo or a silicide.", "A random 162 steps were searched again on PET-MAD alone, about three times as hard and from another seed. In rev-vdW-DF2 its top was over 0.1 eV lower (about 14% of a typical barrier) in 24, and that much higher in 11. Only 10 of the lower ones were converged saddles that lead to the products, and those were at most 0.5 eV lower.", "As a test of the program alone, VASP made r²SCAN+rVV10 single points on the same structures for 1099 steps of smaller fragments without spin. Its barriers differed from our DFT code's by a mean 0.004 eV (0.6% of their mean size), and by at most 0.03."], "outcome": "On the lowest proposed path DFT couldn't converge this step's saddle, so the barrier is only an estimate, which may be too high or too low. The top is no stationary point: DFT relaxed it with its reacting coordinates held where PET-MAD's path was highest, and with springs on any other bond within the adsorbate that was about to part. ", "reaction_energy_eV": {"rev-vdW-DF2": -0.96, "r²SCAN+rVV10": -1.05, "optB88-vdW": -0.87, "RPBE": -0.64, "range": "0.41 eV, 47% of their mean size (0.18 eV without RPBE)", "signs": "agree"}, "in_rev-vdW-DF2": {"apart": {"SiHF3*": "no bond to the slab", "SiF3*": "Si to 1 Ru", "H*": "H to 1 Ru"}, "at_the_top": {"bonds_to_the_slab_Å": "none, and the nearest contact is 3.43 Å", "own_bonds_Å": {"F1–Si2": 1.58, "Si2–H3": 1.46, "Si2–F4": 1.59, "Si2–F5": 1.59}, "bader_charge_e": -0.04, "bader_charges_e": {"F1": -0.84, "Si2": 3.16, "H3": -0.64, "F4": -0.86, "F5": -0.86}, "work_function_eV": {"clean": 5.14, "with_it": 4.79}, "largest_move_of_a_slab_atom_Å": 0.01, "wavenumbers_cm-1": "23i 17i 11 12 30 35 285 288 396 794 799 809 939 950 2331", "structure_Å": "F1 0.00 0.00 5.13; Si2 0.75 1.10 4.26; H3 1.34 2.11 5.12; F4 1.86 0.37 3.40; F5 -0.31 1.75 3.27"}}, "notes": ["SiHF3* is taken as it lands from the gas, with no full bond from its Si to the slab. A form with one may be much lower, and may be the one in which it lands on another face.", "Another path has a saddle in rev-vdW-DF2, at +0.92 eV from this top.", "In RPBE the reactant lies above the free molecule at this structure, so that method's rates here mean little.", "In RPBE the top lies below the reactants or the products, so the barrier is only the rise to the higher of those."], "doubts": ["Some of these results are doubtful; see the notes after them."], "notes_on_the_results": {"doubts": ["SiHF3* has a pose 0.67 eV lower in rev-vdW-DF2 that counts as broken, though its Si–H distance is only 1.97 Å, so its energy depends on where a bond is taken to end.", "On PET-MAD the molecule broke as it landed in 56 of 112 tries, so it probably also has a faster way to split than this one."]}, "run_times": ["a search for a fragment's poses with the learned potential PET-MAD (69 atoms): 510 s on 16 vCPUs (Intel Xeon).", "a search for a step's saddles with the learned potential PET-MAD (69 atoms): 1,435 s on 16 vCPUs (AMD EPYC).", "rev-vdW-DF2 search for a saddle and its ends in our DFT code, with the learned potential PET-MAD choosing the steps, 2 runs (69 atoms): 421 to 1,965 s each on 16 vCPUs (AMD EPYC).", "rev-vdW-DF2 relaxation of a slab in our DFT code (64 atoms): 22 s on 16 vCPUs (AMD EPYC).", "rev-vdW-DF2 single point on a slab in our DFT code, with a search for lower electronic states, 3 runs (64 to 69 atoms): 13 to 239 s each on 16 vCPUs (AMD EPYC, Intel Xeon).", "r²SCAN+rVV10 single point on a slab in our DFT code, with a search for lower electronic states, 2 runs (64 to 69 atoms): 79 to 407 s each on 16 vCPUs (AMD EPYC, Intel Xeon).", "optB88-vdW single point on a slab in our DFT code, with a search for lower electronic states, 2 runs (64 to 69 atoms): 22 to 33 s each on 16 vCPUs (AMD EPYC).", "RPBE single point on a slab in our DFT code, with a search for lower electronic states, 2 runs (64 to 69 atoms): 19 to 25 s each on 16 vCPUs (AMD EPYC).", "searches for saddles and their ends with a learned potential, and not DFT (69 atoms): 8 s on one shared H100.", "rev-vdW-DF2 force constants of an adsorbate by finite differences in our DFT code (69 atoms): 794 s on 16 vCPUs (AMD EPYC)."]}